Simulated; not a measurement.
{"formula": "BaTm2CoO5", "space_group": "Pnma", "property": "surface energy and band edges", "of": {"face": "(0 0 1)", "termination": "Co, with 2 O at 0.19 Å beneath it as cut"}, "method": {"name": "r²SCAN+U (U = 2.3 eV on Co) on a slab", "program": "our DFT code", "known_error": "Magnets with a gap are untested, and on ten faces of other crystals ionisation energies were on average 0.8 eV too low in r²SCAN and 0.4 eV off in HSE06, and up to 1.7 and 1.1 too low. No slab in those tests had a U."}, "notes": ["The slab was started in the crystal's magnetic order, and no other was tried at the face.", "The band edges are the crystal's own, and leave out the face's states in the gap.", "The moments are sizes, for each element's outermost atoms, however deep those lie. Each is within a sphere whose radius is about 0.4 of its atom's shortest bond, so a change in that bond at the face changes the value by that alone.", "The cut breaks 17.5 Ba–O (2.87 to 3.24 Å), 8.8 Tm–O (2.27 to 2.35 Å) and 5.8 Co–O (2.02 Å) bonds per nm², for the two new faces together.", "The band edges leave out the 4f levels of Tm, which may really lie in the gap and set the ionisation energy or the affinity.", "The slab is bare and stoichiometric. A learned potential (PET-OMat) chose its cut and starting positions, from which r²SCAN+U relaxed it, with its middle held. A reconstruction may have been missed.", "The remaining notes are on the crystal's structure and ground state.", "Tm is calculated as trivalent, with its 4f electrons held in the core, so their moment and levels are left out. Its PAW file is pslibrary's, regenerated with an added f projector that was set by agreement with VASP.", "Tm's empty 4f level may really lie below the conduction band, and narrow the gap.", "In our tests on oxides, the gap in r²SCAN with a U missed measured ones by 0.5 eV on average, and was about as often too wide as too narrow.", "r²SCAN+U can choose the wrong magnetic order, or give one to a crystal that really has none."], "caution": "Some of these results are doubtful; see the notes after them.", "structure": {"cell": {"a": 12.129, "b": 5.65, "c": 6.971}, "sites": [["Ba", "4c", 0.0997, 0.25, 0.0794], ["Tm", "4c", 0.2084, 0.25, 0.6215], ["Tm", "4c", 0.4257, 0.25, 0.9021], ["Co", "4c", 0.3467, 0.25, 0.307], ["O", "4c", 0.3968, 0.25, 0.5797], ["O", "8d", 0.0655, 0.5013, 0.6651], ["O", "8d", 0.2246, 0.5003, 0.3639]], "relaxed_in": "r²SCAN+U (U = 2.3 eV on Co)", "starting_structure": "a calculated one from the Materials Project", "slab": {"atoms": 216, "thickness_A": 20.9, "surface_cell": {"a": 11.3, "b": 12.13, "gamma": 90.0}}}, "values": {"surface_energy_J_per_m2": 1.43, "ionisation_energy_eV": 4.43, "electron_affinity_eV": 1.51, "gap_at_face_eV": 2.19, "empty_surface_states_below_conduction_bottom_eV": 0.74, "tensile_surface_stress_averaged_over_directions_N_per_m": 0.1, "outer_atoms_move_out_from_slab_middle_A": {"Co": 0.01}, "moment_within_spheres_of_topmost_atoms_μB": {"Co": 2.31}, "their_moment_within_spheres_in_the_crystal_μB": {"Co": 2.49}}, "ground_state": {"method": "r²SCAN+U", "program": "our DFT code", "energy_above_hull_meV_per_atom": 0, "magnetic_order_without_4f_moments": "antiferromagnetic"}, "notes_on_the_results": {"notes": ["A calculation of the band edges in HSE06 failed.", "In the slab's middle, the orbitals that have a U started from the crystal's own filling. Near its faces they went on from a thinner slab's, which had started from that too. The free atoms were slightly shaken. Some or all of the outer Co ions ended in another filling than the crystal's. The outer ions' other fillings weren't searched, and one may lie lower.", "Another cut of this face, which the learned potential puts about as low or lower, wasn't calculated to the end or failed a check.", "The remaining notes are on the crystal's structure and ground state.", "Learned potentials relaxed some other structures of this formula and put them higher, and DFT didn't calculate them, so one may still be lower."]}, "run_times": {"this_property": ["The learned potential PET-OMat, first guess at the structure, which DFT may not use (72 atoms): 11 s on 4 vCPUs (Intel Xeon).", "The learned potential PET-OMat, screening and relaxations of candidate slabs, 5 runs: from 12 s (at most 96 atoms) to 8.8 min (at most 200 atoms, 6 faces) on 16 vCPUs (AMD EPYC), summing to 17 min.", "Our DFT code, r²SCAN+U relaxation in a fixed cell, 8 runs (spin-polarised): from 8.7 min (72 atoms, 16 k-points, 10 steps) to 54 min (144 atoms, 4 k-points, cell with vacuum, 10 steps) on 16 vCPUs (Intel Xeon), summing to 3.1 h.", "Our DFT code, r²SCAN+U relaxation in a fixed cell (216 atoms, 4 k-points, spin-polarised, cell with vacuum, 6 steps): 18 min on 32 vCPUs (Intel Xeon).", "Our DFT code, r²SCAN+U single point, 11 runs (spin-polarised): from 35 s (72 atoms, 18 k-points) to 13 min (144 atoms, 9 k-points, cell with vacuum) on 16 vCPUs, summing to 58 min.", "Our DFT code, r²SCAN+U single point with band energies, 3 runs (spin-polarised): from 65 s (72 atoms, 8 k-points, bands at 1 k-point) to 36 min (216 atoms, 4 k-points, bands at 14 k-points, cell with vacuum) on 16 vCPUs (Intel Xeon), summing to 64 min.", "Our DFT code, HSE06 single point with band energies (72 atoms, 4 k-points, bands at 1 k-point, spin-polarised): 46 min on 32 vCPUs (Intel Xeon).", "Our DFT code, HSE06 single point (72 atoms, 4 k-points, spin-polarised, cell with vacuum): 5.4 h on 32 vCPUs (Intel Xeon).", "Our DFT code, HSE06 single point, with its SCF unconverged (144 atoms, 2 k-points, spin-polarised, cell with vacuum): 2.1 h on 32 vCPUs (Intel Xeon).", "Our DFT code, HSE06 single point, out of memory (144 atoms, 2 k-points, spin-polarised, cell with vacuum): 41 s on 16 vCPUs (Intel Xeon).", "Together these used 360 vCPU-hours.", "These runs were for 4 cuts of its faces together."]}}